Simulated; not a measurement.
{"formula": "AgScGeS3", "space_group": "Pnma", "property": "electric field gradients and quadrupole couplings", "method": {"name": "r²SCAN", "program": "dft", "known_error": "In our tests on 74 crystals, 83 quadrupole couplings of various elements lay typically 10% from the measured ones, and within 25% four times in five, though small ones can be far off."}, "notes": ["The gradients are for atoms at rest. Vzz is the tensor's principal value of largest size. A coupling is the size of eQVzz/h, for the isotope's tabulated quadrupole moment Q (Stone, IAEA, INDC(NDS)-0833, 2021). A site's number counts its element's sites in the structure's order.", "The remaining notes are on the crystal's structure and ground state.", "r²SCAN puts Cu's and Ag's filled d levels too high, so such a compound's gap is typically 0.6 to 1.1 eV too narrow, and can close."], "structure": {"cell": {"a": 11.593, "b": 3.587, "c": 12.052}, "sites": [["Ag", "4c", 0.1802, 0.25, 0.0836], ["Sc", "4c", 0.487, 0.25, 0.8589], ["Ge", "4c", 0.331, 0.25, 0.3963], ["S", "4c", 0.007, 0.25, 0.1999], ["S", "4c", 0.2604, 0.25, 0.7948], ["S", "4c", 0.3906, 0.25, 0.05]], "relaxed_in": "r²SCAN", "starting_structure": "a calculated one from the Open Quantum Materials Database"}, "values": {"sites": {"Ag": {"Vzz_1e21_V_per_m2": -14.4, "asymmetry": 0.17}, "Sc": {"Vzz_1e21_V_per_m2": -3.12, "asymmetry": 0.8, "Vzz_axis": "at 54° to its shortest bond (to S)", "isotope": "45Sc", "quadrupole_coupling_size_MHz": 16.6, "highest_NQR_line_MHz": 3.32}, "Ge": {"Vzz_1e21_V_per_m2": -9.5, "asymmetry": 0.12, "isotope": "73Ge", "quadrupole_coupling_size_MHz": 45.0, "highest_NQR_line_MHz": 7.5}, "S1": {"Vzz_1e21_V_per_m2": 8.45, "asymmetry": 0.79, "isotope": "33S", "quadrupole_coupling_size_MHz": 14.2, "highest_NQR_line_MHz": 7.79}, "S2": {"Vzz_1e21_V_per_m2": -10.5, "asymmetry": 0.56, "isotope": "33S", "quadrupole_coupling_size_MHz": 17.6, "highest_NQR_line_MHz": 9.26}, "S3": {"Vzz_1e21_V_per_m2": 4.25, "asymmetry": 0.14, "isotope": "33S", "quadrupole_coupling_size_MHz": 7.13, "highest_NQR_line_MHz": 3.58}}}, "ground_state": {"method": "r²SCAN", "program": "dft", "energy_above_hull_meV_per_atom": 83, "magnetic_order": "none"}, "run_times": {"this_property": ["r²SCAN single point with electric field gradients (24 atoms, 108 k-points): 23 s on 16 vCPUs (Intel Xeon)."]}}